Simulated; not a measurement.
{"formula": "Na6SbO5I", "space_group": "F-43m", "property": "effective masses", "method": {"name": "r²SCAN without spin–orbit coupling or phonons, as the bare bands' conductivity masses, averaged over each edge's carriers at 300 K", "program": "The DFT code and BoltzTraP2 26.3.1", "known_error": "We have no test on bands as narrow as its holes', whose masses depend strongly on the functional, and whose real carriers often hop as small polarons, while in our tests the electrons' masses of 12 semiconductors were 8% off HSE06's."}, "notes": ["The distance to the next band is the least at one k-point, among the states within 0.1 eV of the edge.", "Spin–orbit coupling on its heavy atoms can change the masses markedly.", "Values are capped at 50 mₑ. A heavier mass is only rough, and the interpolation's noise can make it far too light.", "The remaining notes are on the crystal's structure and ground state.", "The gap in r²SCAN is typically 20 to 30% too narrow, by our tests."], "values": {"electron_mass_mₑ": 0.44, "electron_density_of_states_mass_mₑ": 0.43, "effective_density_of_conduction_states_at_300_K_per_cm3": 7.1e+18, "conduction_bottom_at": "Γ", "distance_to_the_next_conduction_band_eV": 3.26, "hole_mass_mₑ": "over 50", "hole_density_of_states_mass_mₑ": 46, "effective_density_of_valence_states_at_300_K_per_cm3": 7.8e+21, "valence_top_at": "W", "distance_to_the_next_valence_band_eV": 0.0}, "structure": {"cell": {"a": 9.813}, "sites": [["Na", "24f", 0.2351, 0, 0], ["Sb", "4c", 0.25, 0.25, 0.25], ["O", "4a", 0, 0, 0], ["O", "16e", 0.3608, 0.3608, 0.3608], ["I", "4d", 0.75, 0.75, 0.75]], "relaxed_in": "r²SCAN", "starting_structure": "a calculated one, made by putting other elements into a structure from the Materials Project or the Crystallography Open Database and relaxing it with the learned potential PET-OMat"}, "ground_state": {"method": "r²SCAN", "program": "dft", "energy_above_hull_meV_per_atom": 58, "magnetic_order": "none"}, "notes_on_the_results": {"notes": ["Holes, whose edge lies at W: 91 mₑ in all directions. Their density-of-states mass, with all bands and valleys, is 45.9 mₑ. At the edge's own wavevector, the next band lies 0.05 eV lower. Among the states within 0.1 eV of the edge, that vertical distance falls to zero."]}, "run_times": {"this_property": ["r²SCAN single point with band energies, 4 runs (13 atoms, 4×4×4 k-mesh): from 15 s (bands at 21 k-points) to 36 s (bands at 65 k-points) on 4 vCPUs (Intel Xeon), summing to 84 s.", "r²SCAN single point with band energies, 2 runs (13 atoms, 4×4×4 k-mesh, bands at 320 k-points): 15 to 24 s each on 16 vCPUs.", "BoltzTraP2, band interpolation and Boltzmann transport (13 atoms, 4 bands, 72 irreducible k-points): 4 s on 4 vCPUs (AMD EPYC).", "Together these used 16 vCPU-minutes."]}}